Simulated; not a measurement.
{"formula": "Y3Ir2Sn4", "space_group": "C2/m", "property": "relaxed structure and formation energy", "method": {"name": "r²SCAN", "program": "dft", "known_error": "On alloys and other crystals with few anions or none in our tests, it missed measured formation enthalpies by 0.05 eV per atom and volumes by 1.5% on average. Its competing phases and elements may have used any of our builds. Put on one zero, their energies agreed within 0.13 meV per atom in nine of ten, but about one magnetic run in fifty ended in another state."}, "notes": ["The values with spin–orbit coupling rest on a further run, with no atom moved. All the others leave it out.", "The hull is built from a list of measured and predicted phases of these elements, in the same method. Most of those were relaxed by a learned potential and then loosely by DFT, which in a few left the potential's cell as it was.", "In our tests the cohesive energies of 22 transition metals missed by 0.4 eV per atom on average, and a compound carries its elements' errors in proportion.", "The states at the Fermi level are averaged over about 0.1 eV.", "A label such as Y1 counts that element's sites, in the structure's order.", "The formation energy is relative to hcp Y (ferromagnetic in r²SCAN, unlike the real metal; the moments lower that metal by about 40 meV per Y atom), fcc Ir and grey Sn.", "Our list of phases has no other structure of this formula, so none was compared.", "r²SCAN puts grey tin, the reference for Sn, about 0.1 eV per atom too far below white tin, the metal (against the real difference in Mehl et al., arXiv:2010.07168). So a metal's formation energy can be about 0.1 eV too high for each Sn atom, as our fit to measured intermetallics also finds, with a wide scatter. That changes its energy above the hull only where elemental Sn is a competing phase."], "structure": {"cell": {"a": 11.425, "b": 4.503, "c": 8.657, "beta": 107.72}, "sites": [["Y", "2a", 0, 0, 0], ["Y", "4i", 0.3639, 0, 0.3136], ["Ir", "4i", 0.3006, 0, 0.6205], ["Sn", "4i", 0.0812, 0, 0.3878], ["Sn", "4i", 0.3017, 0, 0.9268]], "relaxed_in": "r²SCAN", "before_relaxation": {"source": "a guess, made by putting other elements into a known structure and scaling its cell", "space_group": "C2/m", "cell": {"a": 11.461, "b": 4.499, "c": 8.666, "beta": 107.79}, "sites": [["Y", "2a", 0, 0, 0], ["Y", "4i", 0.3763, 0, 0.3078], ["Ir", "4i", 0.3102, 0, 0.6305], ["Sn", "4i", 0.0981, 0, 0.4007], ["Sn", "4i", 0.2901, 0, 0.9193]]}}, "values": {"formation_energy_eV_per_atom": -0.732, "energy_above_hull_meV_per_atom": 88, "cohesive_energy_eV_per_atom": 5.14, "band_gap_eV": 0.0, "states_at_fermi_level_per_eV_per_atom": 0.41, "unenhanced_sommerfeld_coefficient_mJ_per_K2_per_mol_of_atoms": 0.96, "density_g_per_cm3": 8.81, "volume_Å3_per_atom": 23.57, "magnetic_order": "none", "formation_energy_with_spin_orbit_eV_per_atom": -0.725, "band_gap_with_spin_orbit_eV": 0.0, "states_at_fermi_level_with_spin_orbit_per_eV_per_atom": 0.4, "dimensions_of_bonding": 3, "is_polar": false, "nearest_neighbours_Å": {"Ir–Sn": 2.64, "Y–Ir": 2.96, "Y–Sn": 3.12}, "neighbours": {"Y1": "8 Sn (4 at 3.12, 2 at 3.20 and 2 at 3.69 Å)", "Y2": "4 Ir (1 at 2.96, 2 at 3.10 and 1 at 3.70 Å), 8 Sn at 3.21 to 3.48 Å and 1 Y at 3.74 Å", "Ir": "4 Sn (2 at 2.64, 1 at 2.65 and 1 at 2.70 Å), 4 Y (1 at 2.96, 2 at 3.10 and 1 at 3.70 Å) and 2 Ir at 3.05 Å", "Sn1": "3 Ir (2 at 2.64 and 1 at 2.70 Å), 1 Sn at 3.07 Å and 6 Y at 3.20 to 3.48 Å", "Sn2": "1 Ir at 2.65 Å, 2 Sn at 3.00 Å and 6 Y (5 at 3.12 to 3.25 and 1 at 3.69 Å)"}, "lowest_mixture_of_other_formulas": [{"formula": "YIrSn", "space_group": "P-62m", "share_of_atoms": 0.667, "formation_energy_eV_per_atom": -0.91, "structure_is_by_analogy": true}, {"formula": "YSn2", "space_group": "Cmcm", "share_of_atoms": 0.333, "formation_energy_eV_per_atom": -0.639, "structure_is_from": "the Materials Project"}], "energy_above_that_mixture_meV_per_atom": 88}, "notes_on_the_results": {"notes": ["DFT reaches this structure both by itself and after a learned potential has taken the relaxation's first steps. No distortion of lower symmetry was looked for, except any that an order of spins or orbitals brings, so the crystal may be unstable against one.", "No lower state came from starting with parallel or opposed spins."]}, "run_times": {"relaxation_and_ground_state": ["The learned potential PET-MAD, first guess at the structure, which DFT may not use (9 atoms): 11 s on 4 vCPUs (AMD EPYC).", "r²SCAN single point, 5 runs (9 atoms): from 10 s (180 k-points, light settings) to 16 s (50 k-points, spin-polarised) on 4 vCPUs (AMD EPYC), summing to 62 s.", "r²SCAN single point, 9 runs: from 7 s (9 atoms, 180 k-points, spin-polarised, light settings) to 21 s (18 atoms, 90 k-points, spin-polarised, light settings) on 16 vCPUs (AMD EPYC), summing to 2.0 min.", "r²SCAN relaxation, 2 runs (9 atoms): 8 s (72 k-points, 6 steps) and 22 s (192 k-points, 7 steps) on 16 vCPUs.", "r²SCAN single point with band energies (9 atoms, 240 k-points, bands at 264 k-points): 15 s on 16 vCPUs (AMD EPYC).", "r²SCAN single point with density of states (9 atoms, 108 k-points, 864-point k-mesh for the density of states): 13 s on 16 vCPUs (AMD EPYC).", "r²SCAN+SOC single point with density of states (9 atoms, 108 k-points, 864-point k-mesh for the density of states): 35 s on 16 vCPUs (AMD EPYC).", "Together these used 61 vCPU-minutes."]}}